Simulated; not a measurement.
{"formula": "Y4CuAl", "space_group": "C2/c", "property": "electric field gradients and quadrupole couplings", "method": {"name": "r²SCAN", "program": "dft", "known_error": "In our tests on 74 crystals, none a known magnet or with a U, 83 quadrupole couplings lay typically 10% from the measured ones, but small ones can be far off, and in four salts with nearly degenerate d orbitals Fe's Mössbauer splittings were mostly 1.6 to 3 times too large."}, "notes": ["The gradients are for atoms at rest. Vzz is the tensor's principal value of largest size. A coupling is the size of eQVzz/h, for the isotope's tabulated quadrupole moment Q (Stone, IAEA, INDC(NDS)-0833, 2021). A site's number counts its element's sites in the structure's order.", "The gradients are those of the magnetic state, whose order, uneven filling of the orbitals or slight distortion can give a site a gradient or an asymmetry that the structure's symmetry forbids. Where it makes a site's atoms differ, the largest is given. An NQR line leaves out the hyperfine field of that order, which would split it.", "The remaining notes are on the crystal's structure and ground state.", "r²SCAN can give a metal moments that are too large, or that the real one lacks, and can choose the wrong order."], "caution": "Some of these results are doubtful; see the notes after them.", "values": {"sites": {"Y1": {"Vzz_1e21_V_per_m2": -4.18, "asymmetry": 0.88}, "Y2": {"Vzz_1e21_V_per_m2": -5.92, "asymmetry": 0.47}, "Cu": {"Vzz_1e21_V_per_m2": 5.65, "asymmetry": 0.93, "Vzz_axis": "at 19° to its shortest bond (to Y)", "isotope": "63Cu", "quadrupole_coupling_size_MHz": 30.1, "highest_NQR_line_MHz": 17.1}, "Al": {"Vzz_1e21_V_per_m2": 2.65, "asymmetry": 0.24, "isotope": "27Al", "quadrupole_coupling_size_MHz": 9.4, "highest_NQR_line_MHz": 2.79}}}, "structure": {"cell": {"a": 8.932, "b": 13.658, "c": 6.208, "beta": 120.25}, "sites": [["Y", "8f", 0.1221, 0.1843, 0.0877], ["Y", "8f", 0.2126, 0.432, 0.3086], ["Cu", "4e", 0, 0.0019, 0.25], ["Al", "4e", 0, 0.6265, 0.25]], "relaxed_in": "r²SCAN", "starting_structure": "a calculated one from the Alexandria database"}, "ground_state": {"method": "r²SCAN", "program": "dft", "energy_above_hull_meV_per_atom": 101, "magnetic_order": "ferromagnetic", "kind_of_order_is_decided_in_this_method": false}, "notes_on_the_results": {"notes": ["By Löwdin's projections, Cu's d orbitals hold 9.67 electrons, and dxy + dx²−y² − (dxz + dyz)/2 − dz² is +0.01, with z along the axis of Vzz. These counts move charge from anions to cations, so they compare only between sites with like neighbours, and to about 0.03 electron. A positive imbalance makes Vzz more positive, but uneven p orbitals, which aren't counted, often outweigh it.", "At Y1, Y2 and Al, a coarser mesh of k-points may change the gradient by up to a quarter, or by 0.04 × 10²¹ V/m² where it is small.", "Where the asymmetry is near 1, Vzz's sign and axis say little.", "The remaining notes are on the crystal's structure and ground state.", "Started from a learned potential's guess instead, DFT relaxes the crystal into another form, with space group C2/c and 26.94 Å³ per atom, which is 6 meV per atom lower, and which the energy above the hull doesn't count.", "The magnetic order is undecided, since a rougher run with opposed spins, which are slight within the atomic spheres, ended near or below parallel spins and wasn't followed up."]}, "run_times": {"this_property": ["r²SCAN single point with electric field gradients, 2 runs (12 atoms, spin-polarised): 56 s (288 k-points) and 3.2 min (588 k-points) on 16 vCPUs.", "r²SCAN single point (12 atoms, 288 k-points, spin-polarised): 66 s on 16 vCPUs (AMD EPYC).", "Together these used 83 vCPU-minutes."]}}